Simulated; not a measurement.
{"formula": "LaPd", "space_group": "Pnma", "property": "relaxed structure and formation energy", "method": {"name": "r²SCAN", "program": "dft", "known_error": "On alloys and other crystals with few anions or none in our tests, it missed measured formation enthalpies by 0.05 eV per atom and volumes by 1.5% on average. Its competing phases and elements may have used any of our builds. Put on one zero, their energies agreed within 0.13 meV per atom in nine of ten, but about one magnetic run in fifty ended in another state."}, "notes": ["A learned potential took the relaxation's first steps, and DFT finished it. No distortion of lower symmetry was looked for, except any that an order of spins or orbitals brings, so the crystal may be unstable against one.", "The hull is built from a list of measured and predicted phases of these elements, in the same method. Most of those were relaxed by a learned potential and then loosely by DFT, which in a few left the potential's cell as it was.", "In our tests the cohesive energies of 22 transition metals missed by 0.4 eV per atom on average, and a compound carries its elements' errors in proportion.", "The states at the Fermi level are averaged over about 0.1 eV."], "structure": {"cell": {"a": 7.474, "b": 4.737, "c": 5.771}, "sites": [["La", "4c", 0.1858, 0.25, 0.1445], ["Pd", "4c", 0.0427, 0.25, 0.6538]], "relaxed_in": "r²SCAN", "before_relaxation": {"source": "a calculated one from the Alexandria database", "space_group": "Pnma", "cell": {"a": 7.463, "b": 4.706, "c": 5.863}, "sites": [["La", "4c", 0.1835, 0.25, 0.1456], ["Pd", "4c", 0.0437, 0.25, 0.6544]]}}, "values": {"formation_energy_eV_per_atom": -0.84, "energy_above_hull_meV_per_atom": 0, "cohesive_energy_eV_per_atom": 4.86, "band_gap_eV": 0.0, "states_at_fermi_level_per_eV_per_atom": 0.64, "unenhanced_sommerfeld_coefficient_mJ_per_K2_per_mol_of_atoms": 1.5, "density_g_per_cm3": 7.98, "volume_Å3_per_atom": 25.54, "magnetic_order": "none", "dimensions_of_bonding": 3, "is_polar": false, "nearest_neighbours_Å": {"La–Pd": 3.03}, "neighbours": {"La": "7 Pd at 3.03 to 3.17 Å and 8 La (4 at 3.85, 2 at 3.93 and 2 at 4.01 Å)", "Pd": "7 La at 3.03 to 3.17 Å and 2 Pd at 3.03 Å"}, "lowest_mixture_of_other_formulas": [{"formula": "La5Pd6", "space_group": "Cmmm", "share_of_atoms": 0.688, "formation_energy_eV_per_atom": -0.839, "structure_is_from": "Alexandria"}, {"formula": "La3Pd2", "space_group": "R-3", "share_of_atoms": 0.312, "formation_energy_eV_per_atom": -0.666, "structure_is_by_analogy": true}], "energy_above_that_mixture_meV_per_atom": -55}, "measured": ["Measured on LaPd (Cmcm): formation enthalpy -150 kJ/mol, or -0.79 eV/atom (298 K, high temperature calorimetry).", "Measured on LaPd (Cmcm): formation enthalpy -150 kJ/mol (298 K, high temperature calorimetry)."], "notes_on_the_results": {"notes": ["The formation energy is relative to double hcp La and fcc Pd (ferromagnetic in r²SCAN, unlike the real metal; the moments lower that metal by about 10 meV per Pd atom).", "Another structure of this formula, one from the Materials Project in space group Cmcm, lies 5 meV per atom below the crystal, which counts as a tie, and has nearly the same volume.", "The relaxed crystal is itself among the listed phases, one built by analogy with a form of TbPd.", "No lower state came from starting with parallel or opposed spins."]}, "run_times": {"relaxation_and_ground_state": ["The learned potential PET-MAD, first guess at the structure, which DFT may not use (8 atoms): 12 s on 4 vCPUs (AMD EPYC).", "r²SCAN single point, 10 runs (8 atoms): from 11 s (160 k-points, light settings) to 25 s (448 k-points) on 4 vCPUs (AMD EPYC), summing to 2.8 min.", "r²SCAN single point, 2 runs (16 atoms, 105 k-points, spin-polarised, light settings): 21 to 22 s each on 16 vCPUs (AMD EPYC).", "r²SCAN relaxation (8 atoms, 200 k-points, 6 steps): 13 s on 16 vCPUs (AMD EPYC).", "r²SCAN single point with band energies (8 atoms, 240 k-points, bands at 180 k-points): 10 s on 16 vCPUs (AMD EPYC).", "Together these used 29 vCPU-minutes."]}}